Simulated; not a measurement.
{"formula": "Sr3SbSe4", "space_group": "I4/mmm", "property": "optical response and colour of a metal", "method": {"name": "r²SCAN+rVV10", "program": "dft", "known_error": "In our tests on 21 metals, its reflectance near 633 nm missed the measured one by 4 percentage points in the median, but by 19 to 28 in copper, TiN and AuAl₂, and in an earlier test by 38 in VN."}, "notes": ["The spectrum is that of independent particles, without local fields or spin–orbit coupling. The free electrons' damping isn't calculated, but taken as 0.1 eV. The transitions between bands are smeared by 0.1 eV, and their lifetimes, which would smooth peaks and dips, are left out.", "A reflectance is a flat surface's at normal incidence, and the colour is that of its mirror reflection in daylight. They and ε are means over polarisations. The film is free-standing and has that mean ε, and the sunlight is AM1.5G. The sphere is far smaller than the wavelength, and a value for a range is a mean over photon energy. The dip is the lowest clear local minimum from 390 to 750 nm, and its place is only rough.", "The lowest plasmon is taken as the first energy at which ε₁ rises through zero with an ε₂ under 2, or under 5 if that zero is sharp. The strongest peak of energy loss can lie far higher."], "values": {"unscreened_plasma_energy_of_free_electrons_eV": 4.17, "least_unscreened_plasma_energy_over_polarisations_eV": 0.14, "polarisation_of_plasmon_and_onset": "across c", "lowest_plasmon_eV": 2.16, "interband_onset_eV": null, "width_of_clear_window_above_plasmon_eV": 0.78, "reflectance_percent": {"450 nm": 15, "550 nm": 10, "633 nm": 62, "650 nm": 64}, "permittivity_at_633_nm": {"ε1": 2.0, "ε2": 0.25}, "dip_in_reflectance": {"wavelength_nm": 540, "reflectance_percent": 10}, "interband_ε2": {"0.5 eV": 1.6, "0.75 eV": 0.4, "1 eV": 0.22, "1.25 eV": 0.12, "1.5 eV": 0.06, "2 eV": 0.02, "3 eV": 1.6, "5 eV": 4.5}, "colour_CIELAB": {"L*": 57, "a*": 45, "b*": 18, "C*": 49}, "sunlight_absorbed_by_an_opaque_piece_percent": 48, "daylight_through_a_10_nm_film_percent": 94, "width_of_hyperbolic_range_eV": 1.82, "absorption_of_a_small_sphere_in_water_um2_per_um3": {"400 to 700 nm": 13, "700 to 1350 nm": 26}, "mean_interband_ε2_from_800_to_2500_nm": 0.33}, "structure": {"cell": {"a": 6.218, "c": 12.221}, "sites": [["Sr", "2a", 0, 0, 0], ["Sr", "4d", 0, 0.5, 0.25], ["Sb", "2b", 0, 0, 0.5], ["Se", "4c", 0, 0.5, 0], ["Se", "4e", 0, 0, 0.2573]], "relaxed_in": "r²SCAN+rVV10", "starting_structure": "a calculated one from the Alexandria database"}, "ground_state": {"method": "r²SCAN+rVV10", "program": "dft", "energy_above_hull_meV_per_atom": 102, "magnetic_order": "none"}, "notes_on_the_results": {"notes": ["The free electrons' plasma energy is 4.17 eV (5.1 across c and 0.1 along c). The plasmon is given for light polarised across c, where the crystal conducts best. With the transitions between bands, the lowest plasmon lies at 2.16 eV, where that polarisation's ε₁ rises through zero and ε₂, with the free electrons' part, is 0.28. By axis, the lowest plasmons are: 2.16 eV across c and none under 8 eV (a zero at 5.42 eV is too damped) along c.", "Up to 8 eV, the mean ε₂ of the transitions between bands has local peaks of 11 at 3.8 eV and 6.3 at 7.2 eV. For light polarised across c, the ε₂ of the transitions between bands is already over 1 at 0.3 eV, the lowest energy that is looked at, so no onset is given. But it falls under 1 higher up. Counting only energies below 5 eV, it stays there longest from 0.64 eV, and that stretch ends at 2.94 eV. It stays under 1 from the plasmon up to 2.94 eV, which is a clear window of 0.78 eV.", "At 633 nm, by axis, ε is −1.5 + 0.36i across c and 9.2 + 0.02i along c. Depending on the polarisation, it reflects 80% across c and 25% along c, a contrast of 55 points.", "Between 0.5 and 5 eV, a small sphere of it in water absorbs with its most prominent peak at 1.75 eV, where its cross-section for each volume is 242 μm² per μm³ and ε is −3.5 + 0.52i for the polarisation that absorbs most. The sphere's plasmon needs ε₁ near −3.5 and a small ε₂.", "From 0.3 eV, the lowest energy that is looked at, to 2.12 eV the crystal is hyperbolic: ε₁ is negative for one polarisation and positive for another, and in both larger in size than ε₂. The loss matters least at 1.34 eV, where ε is −10 + 1.2i across c and 8.1 + 0.09i along c. Its upper end is set by the negative ε₁, and just beyond it ε is −0.22 + 0.29i across c."]}, "run_times": {"this_property": ["r²SCAN+rVV10 single point with independent-particle optics (8 atoms, 245 k-points, 136 bands, k·p interpolation between the k-points): 1.9 min on 4 vCPUs (Intel Xeon)."]}}